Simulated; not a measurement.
{"material": "amorphous SiO₂/largely crystalline HfO₂ with an oxide layer of 75% Ge and 25% Ta", "family": "dipole layers between amorphous silica and largely crystalline hafnia", "design": {"dopant": "Ta", "codopant": "Ge", "share": 75}, "added_cations_1e14_per_cm2": {"Ge": 5.44, "Ta": 1.81}, "method": "Learned potentials made this structure. NEP89 quenched the two films, and PET-MAD relaxed them, and then, with every mass set to 25 u, melted the middle of the stack at 5000 K, held it at 3200 K for 4.5 ps, cooled it to 1400 K in 9 ps and then to 100 K, and relaxed it. r²SCAN at 500 eV (PAW, Γ point, dipole correction) then relaxed it for up to 12 steps, towards 0.12 eV/Å. Atoms tagged 0 stayed where the potentials put them, and those tagged 2 moved as one body. The undoped stacks' and crystalline oxides' values were calculated beforehand in the DFT code, with the same PAW files. A threshold shift is the vacuum step of a blank, which is the same stack with a layer of HfO₂, less this stack's.", "check_against_measurements": "This method missed its check: for six elements, differences between mean shifts were 0.32 V off, where 0.25 was allowed and predicting no change gives 0.44. That supports a large change's direction, and not its size. The other quantities are unchecked. No measured shift was compared for Ge.", "limits": "There is no silicon channel, gate metal or fixed charge, and the layer was put at the interface by hand. The potentials have no explicit long-range electrostatics. PET-MAD's energies favour large dipoles more than r²SCAN's do, so it probably exaggerates differences between layers. The slab's free faces can set its gap. The melt's height is fixed by an assumed volume for each oxide, which the added thickness mostly repeats.", "note": "This is one small glass. Its step scatters from glass to glass by 0.6 to 1.2 V, depending on the layer, so only the mean of many is a prediction. A state's shares are as the DFT code divides it among the atoms, and another division would give other shares.", "zero_of_the_shifts": "The blank only adds HfO₂ to HfO₂, which should shift nothing, yet its vacuum step lies 0.26 ± 0.05 V from that of the stack with no layer, for an unknown cause. So the zero of these shifts is unsure by about that much, and those from the blank were mostly more negative than the measured ones. This layer's mean shift is negative from the blank and positive from the stack with no layer, so the calculation doesn't show which way it moves a threshold.", "threshold_shift_of_all_cells_V": {"mean": -0.209, "standard_error": 0.072, "cells": 126, "mean_from_the_stack_with_no_layer": 0.06}, "r2SCAN": {"vacuum_step_hafnia_less_silica_eV": -0.99, "slab_gap_eV": 3.438, "highest_filled_state_shares": {"Si": 0.0, "O": 0.94, "Hf": 0.05, "Ge": 0.0, "Ta": 0.0}, "lowest_empty_state_shares": {"Si": 0.01, "O": 0.45, "Hf": 0.11, "Ge": 0.1, "Ta": 0.34}, "threshold_shift_V": -0.793, "largest_force_left_eV_per_angstrom": 0.098, "dopants": {"Ge": {"effective_coordination_number": 4.21, "oxygen_bond_angstrom": 1.777, "share_of_its_oxygens_on_Si": 0.5, "share_of_its_oxygens_on_Hf": 0.41}, "Ta": {"effective_coordination_number": 4.91, "oxygen_bond_angstrom": 1.946, "share_of_its_oxygens_on_Si": 0.08, "share_of_its_oxygens_on_Hf": 0.75}}, "Si_O_Si_bridges": 41, "oxygens_on_one_Si": 14, "O_O_bonds": 0}, "structure_from_the_learned_potentials": {"cell_angstrom": [10.5, 10.5, 30.0], "elements": "Si Si Si O O Si O Si O O O O O Si O Si O Si O O O Si O O Si O O O O O Si Si Si O Si Si O Si O O O O Si O Si O O O O O Si Si O O O Si Si O O O Si O O Si O O O O O O O O O O Hf O Hf Hf Hf O O Hf O O O O O O Hf Hf O Hf Hf O O Hf Hf O O Hf Hf Hf O O O Hf O Hf O Hf Hf O O O O O Hf O O Hf O O O O O O O O O O Hf O O O O O Hf O O Hf O O O Hf Ge O O Ge O O Ge O Ge O O O Ge O O Ta O O O O Ge O Ta O O", "tags": "0111111110000101010111011111001000110011111001111100000000010000100101112111222211211221122121221212212121112212111211221111212112112221212222211111111111111111111111111", "positions_angstrom": [[6.223, 4.49, 6.864], [5.54, 4.603, 9.751], [6.493, 3.786, 12.508], [2.469, 2.65, 11.449], [9.129, 7.827, 13.282], [2.519, 5.371, 10.187], [1.184, 4.726, 9.564], [8.733, 0.355, 15.127], [8.786, 9.197, 15.383], [4.187, 0.811, 6.214], [7.568, 8.087, 6.316], [6.368, 3.982, 8.392], [7.666, 4.291, 6.116], [5.545, 9.38, 13.918], [9.73, 7.758, 7.797], [3.491, 1.528, 11.985], [4.166, 2.169, 8.408], [7.285, 0.844, 12.514], [9.373, 4.705, 8.051], [7.107, 2.369, 12.938], [2.565, 0.485, 12.772], [2.665, 9.392, 12.911], [4.89, 8.663, 6.669], [1.444, 8.904, 13.79], [9.524, 7.24, 11.814], [6.014, 6.051, 10.383], [8.296, 7.145, 10.771], [6.504, 8.97, 10.788], [3.679, 10.112, 8.507], [10.27, 10.38, 7.524], [7.184, 10.146, 9.818], [9.988, 9.17, 8.538], [6.169, 7.696, 7.124], [6.127, 0.39, 8.689], [6.803, 7.451, 10.242], [1.814, 3.744, 12.457], [9.416, 6.224, 5.767], [9.2, 7.764, 6.262], [9.428, 3.486, 10.293], [2.387, 5.125, 11.807], [4.014, 8.978, 13.706], [0.216, 8.155, 11.29], [1.577, 8.241, 10.409], [8.571, 9.499, 9.215], [10.389, 3.931, 9.063], [6.397, 7.99, 13.769], [7.634, 0.746, 10.94], [5.829, 3.627, 11.021], [2.342, 6.934, 9.855], [8.463, 0.384, 13.538], [9.216, 4.729, 6.421], [3.746, 9.859, 6.887], [6.428, 7.874, 8.748], [5.076, 3.48, 6.259], [2.205, 9.547, 6.347], [0.645, 10.102, 6.191], [0.906, 2.618, 6.522], [0.977, 9.071, 9.158], [0.717, 1.18, 5.719], [3.919, 4.807, 9.556], [3.995, 2.358, 6.788], [5.842, 6.102, 6.826], [2.51, 2.918, 6.396], [4.596, 0.791, 9.17], [4.346, 0.927, 10.749], [0.59, 2.769, 8.142], [10.373, 3.712, 5.845], [2.689, 8.881, 11.38], [10.183, 8.895, 5.496], [5.998, 9.952, 15.344], [5.976, 10.469, 12.823], [2.397, 3.6, 13.989], [9.809, 4.546, 22.682], [4.893, 7.406, 17.254], [9.362, 2.392, 17.183], [2.482, 1.855, 16.133], [1.06, 0.411, 22.975], [6.309, 8.32, 24.072], [2.805, 3.073, 24.074], [6.309, 9.793, 22.683], [4.562, 6.089, 20.759], [9.853, 1.618, 20.36], [6.308, 1.821, 22.489], [8.368, 4.215, 17.18], [2.136, 0.428, 18.726], [4.557, 1.776, 24.447], [1.058, 1.781, 24.447], [4.222, 8.387, 19.474], [6.317, 1.614, 20.268], [9.808, 3.075, 24.074], [2.81, 9.796, 22.688], [9.796, 6.897, 20.37], [6.305, 3.072, 24.074], [7.862, 4.687, 12.454], [1.059, 7.029, 24.448], [9.812, 8.324, 24.076], [2.737, 7.229, 20.425], [2.809, 1.824, 22.489], [8.043, 0.755, 20.837], [4.558, 0.41, 22.974], [4.556, 5.658, 22.967], [0.045, 9.266, 18.501], [6.312, 7.07, 22.485], [5.648, 4.748, 18.039], [8.054, 1.777, 24.445], [4.547, 3.246, 17.519], [5.523, 4.374, 13.688], [9.74, 5.753, 16.58], [8.059, 7.027, 24.441], [1.058, 5.663, 22.971], [7.711, 4.64, 19.142], [1.054, 4.224, 24.501], [8.836, 2.887, 19.202], [1.149, 8.247, 19.818], [9.804, 0.666, 18.492], [4.557, 4.218, 24.495], [0.294, 8.363, 15.249], [0.997, 0.488, 20.9], [9.814, 1.826, 22.49], [2.809, 8.322, 24.074], [1.452, 5.15, 16.962], [6.918, 6.614, 19.081], [5.836, 1.812, 18.149], [1.325, 9.53, 16.66], [8.057, 4.219, 24.496], [8.369, 5.568, 20.845], [9.811, 9.796, 22.687], [7.727, 1.163, 16.194], [10.236, 3.795, 15.491], [6.308, 4.543, 22.682], [1.385, 4.565, 19.032], [9.099, 8.519, 19.602], [4.56, 7.025, 24.441], [2.807, 7.073, 22.487], [9.819, 7.075, 22.488], [0.979, 3.011, 20.335], [8.057, 5.658, 22.97], [10.166, 7.75, 17.186], [2.805, 4.546, 22.686], [8.058, 0.408, 22.974], [4.561, 9.466, 24.499], [8.057, 9.468, 24.5], [1.061, 9.472, 24.504], [2.579, 1.645, 20.297], [4.836, 9.006, 17.918], [0.733, 2.941, 17.666], [3.154, 3.142, 18.934], [7.902, 7.75, 14.557], [4.486, 0.912, 20.735], [2.926, 5.934, 18.897], [2.371, 0.373, 17.016], [3.69, 4.147, 15.898], [6.022, 0.683, 16.649], [4.037, 10.272, 16.931], [0.239, 3.394, 12.664], [8.065, 6.479, 15.66], [9.447, 4.252, 11.863], [4.457, 2.121, 13.127], [10.204, 5.798, 11.882], [1.526, 3.613, 15.922], [0.307, 6.482, 15.024], [10.068, 1.036, 15.661], [5.2, 2.178, 15.788], [9.989, 5.544, 18.755], [4.375, 3.255, 14.464], [6.327, 9.902, 17.964], [5.129, 6.378, 18.924], [1.139, 5.824, 20.804], [6.43, 3.506, 20.169]]}, "structure_after_r2SCAN": {"cell_angstrom": [10.5, 10.5, 30.0], "elements": "Si Si Si O O Si O Si O O O O O Si O Si O Si O O O Si O O Si O O O O O Si Si Si O Si Si O Si O O O O Si O Si O O O O O Si Si O O O Si Si O O O Si O O Si O O O O O O O O O O Hf O Hf Hf Hf O O Hf O O O O O O Hf Hf O Hf Hf O O Hf Hf O O Hf Hf Hf O O O Hf O Hf O Hf Hf O O O O O Hf O O Hf O O O O O O O O O O Hf O O O O O Hf O O Hf O O O Hf Ge O O Ge O O Ge O Ge O O O Ge O O Ta O O O O Ge O Ta O O", "tags": "0111111110000101010111011111001000110011111001111100000000010000100101112111222211211221122121221212212121112212111211221111212112112221212222211111111111111111111111111", "positions_angstrom": [[6.223, 4.49, 6.864], [5.575, 4.59, 9.776], [6.609, 3.715, 12.519], [2.528, 2.585, 11.506], [9.253, 7.628, 13.308], [2.535, 5.339, 10.201], [1.21, 4.682, 9.568], [8.916, 0.156, 15.116], [8.935, 9.005, 15.362], [4.187, 0.811, 6.214], [7.568, 8.087, 6.316], [6.368, 3.982, 8.392], [7.666, 4.291, 6.116], [5.687, 9.225, 13.918], [9.73, 7.758, 7.797], [3.546, 1.452, 12.022], [4.166, 2.169, 8.408], [7.412, 0.768, 12.545], [9.373, 4.705, 8.051], [7.239, 2.3, 12.947], [2.652, 0.383, 12.815], [2.775, 9.284, 12.901], [4.89, 8.663, 6.669], [1.582, 8.712, 13.772], [9.574, 7.193, 11.774], [6.05, 6.042, 10.388], [8.305, 7.18, 10.782], [6.484, 8.971, 10.778], [3.679, 10.112, 8.507], [10.27, 10.38, 7.524], [7.184, 10.146, 9.818], [9.988, 9.17, 8.538], [6.169, 7.696, 7.124], [6.127, 0.39, 8.689], [6.81, 7.457, 10.243], [1.9, 3.705, 12.501], [9.416, 6.224, 5.767], [9.2, 7.764, 6.262], [9.458, 3.429, 10.29], [2.436, 5.083, 11.819], [4.156, 8.859, 13.639], [0.244, 8.161, 11.292], [1.595, 8.226, 10.395], [8.571, 9.499, 9.215], [10.389, 3.931, 9.063], [6.54, 7.833, 13.742], [7.682, 0.708, 10.953], [5.917, 3.61, 11.038], [2.328, 6.898, 9.844], [8.613, 0.277, 13.533], [9.216, 4.729, 6.421], [3.746, 9.859, 6.887], [6.428, 7.874, 8.748], [5.076, 3.48, 6.259], [2.205, 9.547, 6.347], [0.645, 10.102, 6.191], [0.906, 2.618, 6.522], [0.977, 9.071, 9.158], [0.717, 1.18, 5.719], [3.952, 4.786, 9.593], [3.995, 2.358, 6.788], [5.842, 6.102, 6.826], [2.51, 2.918, 6.396], [4.596, 0.791, 9.17], [4.387, 0.891, 10.756], [0.59, 2.769, 8.142], [10.373, 3.712, 5.845], [2.739, 8.84, 11.345], [10.183, 8.895, 5.496], [6.14, 9.706, 15.379], [6.123, 10.384, 12.897], [2.508, 3.513, 14.007], [10.02, 4.16, 22.688], [5.141, 7.167, 17.274], [9.56, 2.117, 17.21], [2.65, 1.601, 16.111], [1.271, 0.026, 22.981], [6.52, 7.934, 24.078], [3.016, 2.687, 24.08], [6.52, 9.408, 22.689], [4.796, 5.78, 20.758], [10.054, 1.273, 20.366], [6.519, 1.435, 22.495], [8.579, 3.957, 17.213], [2.27, 0.103, 18.7], [4.768, 1.391, 24.453], [1.269, 1.396, 24.453], [4.429, 8.066, 19.498], [6.522, 1.251, 20.277], [10.019, 2.689, 24.08], [3.021, 9.41, 22.694], [10.027, 6.586, 20.372], [6.516, 2.686, 24.08], [7.959, 4.642, 12.474], [1.269, 6.644, 24.454], [10.022, 7.938, 24.082], [2.958, 6.85, 20.436], [3.02, 1.438, 22.495], [8.248, 0.402, 20.841], [4.769, 0.024, 22.98], [4.767, 5.272, 22.974], [0.302, 8.978, 18.509], [6.522, 6.684, 22.491], [5.854, 4.443, 18.105], [8.265, 1.391, 24.451], [4.721, 2.982, 17.559], [5.654, 4.247, 13.733], [9.921, 5.51, 16.582], [8.27, 6.641, 24.447], [1.268, 5.277, 22.977], [7.906, 4.307, 19.184], [1.265, 3.838, 24.507], [9.051, 2.575, 19.216], [1.388, 7.862, 19.774], [10.014, 0.367, 18.487], [4.768, 3.832, 24.501], [0.438, 8.11, 15.217], [1.189, 0.117, 20.893], [10.025, 1.44, 22.497], [3.02, 7.936, 24.08], [1.625, 4.899, 16.978], [7.165, 6.311, 19.088], [6.031, 1.569, 18.147], [1.531, 9.258, 16.607], [8.268, 3.833, 24.503], [8.6, 5.231, 20.853], [10.022, 9.41, 22.693], [7.91, 0.92, 16.209], [10.408, 3.554, 15.489], [6.518, 4.158, 22.688], [1.584, 4.231, 19.046], [9.368, 8.241, 19.63], [4.771, 6.639, 24.447], [3.018, 6.687, 22.493], [10.03, 6.69, 22.494], [1.177, 2.654, 20.341], [8.268, 5.272, 22.976], [10.367, 7.498, 17.167], [3.016, 4.16, 22.692], [8.269, 0.022, 22.98], [4.771, 9.081, 24.505], [8.268, 9.082, 24.506], [1.272, 9.086, 24.51], [2.771, 1.284, 20.3], [5.04, 8.758, 17.96], [0.924, 2.662, 17.676], [3.347, 2.786, 18.968], [8.022, 7.569, 14.579], [4.685, 0.548, 20.719], [3.167, 5.558, 18.903], [2.55, 0.113, 16.986], [3.864, 3.904, 15.949], [6.203, 0.449, 16.669], [4.236, 10.047, 16.997], [0.313, 3.405, 12.688], [8.241, 6.302, 15.68], [9.526, 4.21, 11.848], [4.562, 2.006, 13.138], [10.262, 5.756, 11.687], [1.694, 3.377, 15.913], [0.477, 6.23, 14.999], [10.263, 0.807, 15.646], [5.398, 1.961, 15.792], [10.219, 5.265, 18.76], [4.576, 3.076, 14.517], [6.522, 9.668, 18.009], [5.374, 6.115, 18.931], [1.36, 5.463, 20.814], [6.655, 3.142, 20.208]]}, "run_times": ["melt and quench of 2 cells with the learned potential PET-MAD, 64 runs (169 atoms): 2,138 to 6,758 s each on 4 vCPUs (AMD EPYC, Intel Xeon).", "r²SCAN relaxation, 127 runs (169 atoms): 109 to 902 s each on 16 vCPUs (AMD EPYC, Intel Xeon).", "HSE06 single point, 4 runs (169 atoms): 449 to 876 s each on 16 vCPUs (AMD EPYC, Intel Xeon)."]}